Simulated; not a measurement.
{"formula": "Ba2Si3O8", "space_group": "P2_1", "property": "surface energy and band edges", "of": {"face": "(1 0 2)", "termination": "2 Ba, with 2 O at 0.73 Å and 2 O at 1.33 Å beneath it as cut"}, "method": {"name": "r²SCAN on a slab, with HSE06 for the band edges that are marked so", "program": "dft", "known_error": "In our tests on ten faces, ionisation energies were on average 0.4 eV off in HSE06 and 0.8 in r²SCAN, and up to 1.1 and 1.7 too low (MgO), and seven faces' affinities 0.3 and 0.4 eV off on average, and up to 0.9 and 1.2; the surface energy is untested."}, "notes": ["Those differ slightly, which adds to the error of any difference between the runs, and can by itself fail a check.", "The band edges are the crystal's own, and leave out the face's states in the gap.", "The cut isn't flat, but goes round some atoms.", "The cut breaks 20.3 Ba–O (2.75 to 3.13 Å) bonds per nm², for the two new faces together.", "The slab is bare and stoichiometric. A learned potential (PET-OMat) chose its cut and starting positions, from which r²SCAN relaxed it, with its middle held. A reconstruction may have been missed.", "The remaining notes are on the crystal's structure and ground state.", "The gap in r²SCAN is typically 20 to 30% too narrow, by our tests."], "structure": {"cell": {"a": 12.47, "b": 4.693, "c": 13.992, "beta": 93.49}, "sites": [["Ba", "2a", 0.0819, 0, 0.1107], ["Ba", "2a", 0.083, 0.9547, 0.6112], ["Ba", "2a", 0.356, 0.4678, 0.5308], ["Ba", "2a", 0.3568, 0.4554, 0.0329], ["Si", "2a", 0.1498, 0.0221, 0.3886], ["Si", "2a", 0.1506, 0.9311, 0.8884], ["Si", "2a", 0.2236, 0.4323, 0.7752], ["Si", "2a", 0.224, 0.5289, 0.2758], ["Si", "2a", 0.4715, 0.5256, 0.812], ["Si", "2a", 0.475, 0.5268, 0.3123], ["O", "2a", 0.0293, 0.9531, 0.4153], ["O", "2a", 0.0309, 0.0097, 0.9152], ["O", "2a", 0.1409, 0.6031, 0.8424], ["O", "2a", 0.1469, 0.356, 0.3475], ["O", "2a", 0.184, 0.8576, 0.2898], ["O", "2a", 0.1898, 0.1003, 0.7923], ["O", "2a", 0.213, 0.4494, 0.1659], ["O", "2a", 0.2135, 0.499, 0.6644], ["O", "2a", 0.2352, 0.9539, 0.9787], ["O", "2a", 0.2347, 0.9815, 0.4778], ["O", "2a", 0.3428, 0.49, 0.8272], ["O", "2a", 0.3457, 0.4971, 0.3253], ["O", "2a", 0.4649, 0.9468, 0.5886], ["O", "2a", 0.4657, 0.9443, 0.0901], ["O", "2a", 0.4962, 0.8587, 0.7855], ["O", "2a", 0.4986, 0.3592, 0.7136]], "relaxed_in": "r²SCAN", "starting_structure": "a calculated one from the Materials Project", "slab": {"atoms": 156, "thickness_A": 17.8, "surface_cell": {"a": 4.69, "b": 29.33, "gamma": 90.0}}}, "values": {"surface_energy_J_per_m2": 0.8, "ionisation_energy_eV": 4.3, "electron_affinity_eV": -0.9, "ionisation_energy_hse06_eV": 5.07, "electron_affinity_hse06_eV": -1.22, "filled_surface_states_above_valence_top_eV": 0.45, "tensile_surface_stress_averaged_over_directions_N_per_m": -0.2, "outer_atoms_move_out_from_slab_middle_A": {"Ba": -0.44}}, "ground_state": {"method": "r²SCAN", "program": "dft", "energy_above_hull_meV_per_atom": 0, "magnetic_order": "none"}, "notes_on_the_results": {"notes": ["The slab's lowest empty level lies 1.4 eV below the crystal's conduction band. It isn't counted as a state of the face, since it is bound by under 0.7 eV, if at all, and so probably spreads into the vacuum."]}, "run_times": {"this_property": ["The learned potential PET-OMat, first guess at the structure, which DFT may not use (52 atoms): 18 s on 4 vCPUs (AMD EPYC).", "The learned potential PET-OMat, screening and relaxations of candidate slabs, 4 runs: from 3.7 min (at most 128 atoms, 1 face) to 14 min (at most 200 atoms, 5 faces) on 16 vCPUs (AMD EPYC), summing to 35 min.", "r²SCAN relaxation in a fixed cell, 8 runs (cell with vacuum): from 27 s (52 atoms, 8 k-points, 6 steps) to 2.7 min (156 atoms, 4 k-points, 7 steps) on 16 vCPUs (AMD EPYC), summing to 10 min.", "r²SCAN single point, 12 runs: from 17 s (52 atoms, 25 k-points) to 95 s (156 atoms, 5 k-points, cell with vacuum) on 16 vCPUs (AMD EPYC), summing to 8.9 min.", "r²SCAN single point, 3 runs (52 atoms, 3 k-points, cell with vacuum): 31 to 37 s each on 4 vCPUs (AMD EPYC), summing to 1.7 min.", "r²SCAN single point with band energies, 5 runs: from 15 s (52 atoms, 12 k-points, bands at 1 k-point) to 3.7 min (156 atoms, 5 k-points, bands at 13 k-points, cell with vacuum) on 16 vCPUs (AMD EPYC), summing to 11 min.", "r²SCAN single point with band energies (52 atoms, 6 k-points, bands at 1 k-point): 21 s on 4 vCPUs (AMD EPYC).", "HSE06 single point (52 atoms, 6 k-points): 24 s on 32 vCPUs (AMD EPYC).", "HSE06 single point, 3 runs (52 atoms, 3 k-points, cell with vacuum): 4.7 to 7.2 min each on 16 vCPUs (AMD EPYC), summing to 18 min.", "HSE06 single point (104 atoms, 3 k-points, cell with vacuum): 74 min on 32 vCPUs (AMD EPYC).", "Together these used 62 vCPU-hours.", "These runs were for 4 cuts of its faces together."]}}